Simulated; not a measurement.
{"formula": "Ba2MnS3", "space_group": "Cmcm", "property": "band gap", "method": {"name": "HSE06, without phonons or spin–orbit coupling", "program": "dft", "known_error": "In our tests on eight chalcogenides of divalent manganese, HSE06 missed the measured gap by 0.3 eV on average, and was about 1 eV too narrow in the one oxide."}, "notes": ["Whether the gap is direct is judged in the zone of the magnetic cell, which is twice as large as the crystal's primitive cell and folds its bands.", "Excitations within a partly filled d shell can absorb light far below this gap.", "The remaining notes are on the crystal's structure and ground state.", "r²SCAN+rVV10 can choose the wrong magnetic order, or give one to a crystal that really has none."], "structure": {"cell": {"a": 4.259, "b": 13.432, "c": 12.246}, "sites": [["Ba", "4a", 0, 0, 0], ["Ba", "4c", 0, 0.2517, 0.25], ["Mn", "4c", 0, 0.5333, 0.25], ["S", "4c", 0, 0.9366, 0.25], ["S", "8f", 0, 0.3575, 0.5987]], "relaxed_in": "r²SCAN+rVV10", "starting_structure": "a calculated one from the Open Quantum Materials Database"}, "values": {"band_gap_eV": 2.63, "gap_type": "direct", "least_direct_gap_eV": 2.63}, "ground_state": {"method": "r²SCAN+rVV10", "program": "dft", "energy_above_hull_meV_per_atom": 92, "band_gap_eV": 1.81, "magnetic_order": "antiferromagnetic"}, "notes_on_the_results": {"notes": ["The remaining notes are on the crystal's structure and ground state.", "The crystal lies 92 meV per atom above another structure of this formula, a measured one (COD 4344297) in space group Pnma."]}, "run_times": {"this_property": ["HSE06 single point with band energies (24 atoms, 12 k-points, bands at 7 k-points, spin-polarised): 63 s on 32 vCPUs (AMD EPYC)."]}}